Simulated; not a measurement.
{"formula": "BaMg2Ti2O7", "space_group": "Imm2", "property": "large polarons", "method": {"name": "r²SCAN, by Fröhlich's model and Feynman's solution of it, from the band masses, the Born charges and the vibrations at Γ", "program": "dft", "known_error": "In our tests on six simple semiconductors and halides, the electrons' coupling lay within 20% of the value that follows from measurements in five (listed by Devreese, arXiv:cond-mat/0004497) and was half of it in CuCl (whose measured phonon we took from memory), and holes, edges of d or f bands and compounds of Pb, Bi or Po weren't tested."}, "notes": ["Masses are in electron masses, at the polar phonons' energy from each band edge, and α is the Fröhlich coupling. The model leaves out short-range forces, which can trap a carrier whatever its α.", "Here k is in the reciprocal vectors of the cell that is given.", "The remaining notes are on the crystal's structure and ground state.", "The gap in r²SCAN is typically 20 to 30% too narrow, by our tests."], "caution": "Some of these results are doubtful; see the notes after them.", "values": {"electron_frohlich_coupling": null, "electron_polaron_binding_meV": null, "electron_polaron_mass_m_e": null, "hole_frohlich_coupling": null, "hole_polaron_binding_meV": null, "hole_polaron_mass_m_e": null, "mean_longitudinal_polar_phonon_meV": null}, "structure": {"cell": {"a": 3.991, "b": 16.661, "c": 4.143}, "sites": [["Ba", "2a", 0, 0, 0], ["Mg", "4d", 0, 0.25, 0.4732], ["Ti", "4d", 0, 0.3839, 0.0185], ["O", "2b", 0, 0.5, 0.9703], ["O", "4d", 0, 0.1206, 0.473], ["O", "4d", 0, 0.2671, 0.9686], ["O", "4d", 0, 0.3793, 0.4537]], "relaxed_in": "r²SCAN", "starting_structure": "a calculated one from the Alexandria database"}, "ground_state": {"method": "r²SCAN", "program": "dft", "energy_above_hull_meV_per_atom": 28, "magnetic_order": "none"}, "notes_on_the_results": {"notes": ["A vibration at Γ is imaginary, at 156i cm⁻¹, so the crystal would distort. That vibration's kinetic energy is 54% Ti and 40% O.", "ε∞ is 4.62. What follows is for the undistorted crystal, and leaves out any vibration that stays imaginary with the long wave's own field. By the others, 1/ε∞ − 1/ε₀, as a mean over directions, is 0.316, which is over 1/ε∞, as it can be only in an unstable crystal. The longitudinal polar modes that screen most lie between 1 and 96 meV. One mean stands for them only roughly. Of all this, only ε∞ counts as a value.", "Electrons, at the zone-boundary point k = (0, 1, 0): the conductivity mass is 2.3, and α uses ⟨√m⟩² = 3.1. Summed over the polar modes, α is 20.21, and with a mean phonon of 19 meV the length √(ħ/2mω) is 7.9 Å. The polaron is bound by 893 meV, and its mass is 46000. With the band's anisotropy, the coupling is taken to add to the polaron's mass as α = 32.01 would in a round band. By direction and band, the masses run from about 1.0 to 8.6 or more, so one mass stands for them only roughly. The polaron's binding and mass are unsure, since so strongly coupled a carrier may well trap itself and hop, which a large polaron's model doesn't describe. None of these numbers for the electrons counts as a value, since the crystal would distort.", "Holes, at the zone-boundary point k = (0.5, 0, 0.5): their bands are flat in some direction, so they have no mass, and the model doesn't apply."]}, "run_times": {"this_property": ["r²SCAN DFPT Γ-point phonons, permittivity and Born charges with their ground state (12 atoms, 64 k-points, further k-points of its own for the field's response): 30 s on 16 vCPUs (AMD EPYC).", "r²SCAN single point with band energies, 2 runs (12 atoms, 64 k-points): 12 s (bands at 56 k-points) and 16 s (bands at 105 k-points) on 4 vCPUs (AMD EPYC).", "Together these used 9.9 vCPU-minutes."]}}